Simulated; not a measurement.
{"reaction": "SnH3(NEt2) → SnH3(NHEt) + C2H4", "what": "Loss of an alkene from NEt2 in (diethylamido)trihydridotin, in the gas", "ligands": {"NEt2": "diethylamido", "NHEt": "ethylamido"}, "about": "Each species is calculated as one uncharged molecule in vacuum, in its lowest form found, whatever its form in a real solid, liquid or vapour. Molecules are chosen to fill series, and some have never been made.", "series": ["Loss of an alkene from NEt2 in MH3(NEt2), in the gas", "Loss of an alkene from X in SnH3X, in the gas", "Loss of an alkene from NEt2 in Sn(NEt2)Z3, in the gas"], "method": {"program": "The DFT code, in Gaussian basis sets, with all electrons and scalar relativity (X2C).", "structures": "Shapes, conformers and spins were searched with the learned potential OrbMol-v2. The lowest few of each spin were then relaxed in PBE0-D3(BJ), which also gave the harmonic vibrations. That used x2c-TZVPPall on C and H, and the energies' basis on other atoms.", "energies": "Single points on those structures, each with a search for lower electronic states, in x2c-TZVPPall (quadruple zeta from K on) with added diffuse functions, and with no counterpoise correction. Open shells are unrestricted, and so is a singlet where that lowers it. Each species has the spin that is lowest in ωB97M-V, which is the main method. ωB97M(2) is a double hybrid.", "CCSD(T)": "On restricted Hartree–Fock orbitals, in x2c-TZVPPall, plus MP2's change on going to x2c-QZVPPall with added diffuse functions. Hf to Hg instead have cc-pwCVTZ-PP and cc-pwCVQZ-PP, with core potentials. The valence is correlated, with any shells just under it, and the rest is frozen. It isn't extrapolated to a complete basis.", "thermal_terms": "An ideal gas at 1 bar, of rigid rotors with PBE0-D3(BJ)'s unscaled harmonic vibrations. The entropy of modes under about 100 cm⁻¹ is damped by Grimme's formula. Only one conformer counts, so entropies and free energies of floppy molecules are rough. All the methods share these terms, and the spin–orbit shift.", "charges_and_bond_orders": "Intrinsic charges and spin populations come from the DFT code's own form of intrinsic atomic orbitals, and bond orders are Wiberg–Mayer indices in similar orbitals.", "spin_orbit_coupling": "Its shift is that of self-consistent two-component PBE0, in a triple-zeta basis with spin–orbit core potentials on heavy atoms. A light degenerate radical has its first-order lowering instead, and a free F, Cl or Br atom has its hydride's shift plus that lowering (an atom's from the DFT code's built-in PBE atom)."}, "check_against_measurements": "This kind of step is unchecked, as the check had no such case. On 16 measured enthalpies of reductive elimination (of H2, CH4, SiH4 or a halogen, mostly from groups 13 and 14), ωB97M-V is off by a mean of 11 kJ/mol (3.7%), and passes the marks that were set beforehand.", "check_of_the_search": "Of 139 random reactions that were searched again, with 2.5 times the effort and other random starts, 0 of 263 species and 2 of 32 saddles came out over 4 kJ/mol lower. The largest fall in a barrier was 41 kJ/mol (13%). The reaction enthalpies moved by a mean of 0.1 kJ/mol (0.04%). That leaves out 1 whose repeat hadn't ended.", "products_less_reactants": {"enthalpy_at_298_K_kJ_per_mol": {"ωB97M-V": 74.6, "PBE0-D3(BJ)": 87.3, "r²SCAN-D4": 78.3, "ωB97M(2)": 76.2, "CCSD(T)": 71.6}, "agreement": "The 5 values agree on its sign. They span 16 kJ/mol, or 21% of ωB97M-V's.", "its_parts_kJ_per_mol": {"ωB97M-V electronic energy": 84.6, "spin–orbit shift": 0.0, "PBE0-D3(BJ) zero-point energy": -13.8, "heating to 298 K": 3.7}, "PBE0-D3(BJ)_entropy_at_298_K_J_per_mol_K": 167, "ωB97M-V_Gibbs_energy_at_1_bar_kJ_per_mol": {"298 K": 25, "500 K": -9, "700 K": -43}, "D3(BJ)_dispersion's_part_of_PBE0's_value_kJ_per_mol": 14.3}, "barrier": {"path": "One step, in the reactant's spin, in which a hydrogen moves from the alkyl group's second carbon to the ligand's donor atom, whose bond to that group breaks. No other mechanism was searched, and one may be faster.", "search": "It's the lowest found in 24 tries with the learned potential OrbMol-v2, refined in PBE0-D3(BJ). Only the potential's own saddle, which lies close by, was followed downhill to both sides.", "check_against_measurements": "This kind of step is unchecked, as the check had no such case. A check on 9 measured activation energies (of β-hydride elimination from alkyls of B, Al and Ga, and of the decay of SiH4, Si2H6 and GeH4) missed its marks, as only 5 gave a saddle in PBE0. With ωB97M-V added for such saddles, 9 of the same cases give one, and ωB97M-V is off by a mean of 10 kJ/mol (6.3%), and most on Si2H6, whose saddle lies under its products. Its changes between like molecules are 83% off, and too few are clear for a verdict.", "from_the_separate_reactants_to_the_saddle_without_tunnelling": {"enthalpy_at_298_K_kJ_per_mol": {"ωB97M-V": 260.3, "PBE0-D3(BJ)": 250.6, "r²SCAN-D4": 244.0, "ωB97M(2)": 261.0, "CCSD(T)": 258.6}, "agreement": "The 5 values agree on its sign. They span 17 kJ/mol, or 6% of ωB97M-V's.", "its_parts_kJ_per_mol": {"ωB97M-V electronic energy": 276.6, "spin–orbit shift": -0.1, "PBE0-D3(BJ) zero-point energy": -16.2, "heating to 298 K": 0.0}, "PBE0-D3(BJ)_entropy_at_298_K_J_per_mol_K": 0, "ωB97M-V_Gibbs_energy_at_1_bar_kJ_per_mol": {"298 K": 260, "500 K": 260, "700 K": 260}, "D3(BJ)_dispersion's_part_of_PBE0's_value_kJ_per_mol": -1.2}, "saddle_in_PBE0-D3(BJ)": {"imaginary_wavenumber_cm⁻¹": 1090, "breaking": [{"bond": "C–H", "length_Å": 1.694, "order": 0.29}, {"bond": "N–C", "length_Å": 1.561, "order": 0.86}], "forming": [{"bond": "N–H", "length_Å": 1.15, "order": 0.57}], "moving_hydrogen's_intrinsic_charge_e": 0.28, "centre's_intrinsic_charge_e": 0.76, "atoms_Å": "Sn 0.000 0.000 0.000; H -0.626 0.644 -1.442; H 1.573 0.575 0.321; H -1.038 0.226 1.334; C 1.444 -2.729 1.642; C 0.174 -2.938 0.847; N 0.044 -2.081 -0.347; C 0.944 -2.542 -1.537; C -0.058 -3.250 -2.370; H 2.333 -2.869 1.026; H 1.493 -1.727 2.075; H 1.492 -3.445 2.465; H -0.699 -2.767 1.481; H 0.108 -3.971 0.487; H 1.747 -3.154 -1.122; H 1.392 -1.641 -1.971; H -0.296 -2.767 -3.315; H -0.776 -2.534 -1.013; H 0.102 -4.318 -2.493"}}, "rates": {"method": "Transition-state theory for this one path, with no tunnelling or recrossing. It's capped where the step or its reverse would outrun the collisions of hard spheres 5 Å across. It's the forward rate alone, in the high-pressure limit, so a small molecule at a reactor's pressure can be far slower, and a surface far faster. The rates aren't checked against measurements, and an error of 10 kJ/mol changes one 8-fold at 300 °C. The methods share their entropies, whose error can be tenfold too, and isn't in the spread.", "200 °C": {"log10_of_the_rate_per_s": {"ωB97M-V": -15.7, "PBE0-D3(BJ)": -14.7, "r²SCAN-D4": -13.9, "ωB97M(2)": -15.8, "CCSD(T)": -15.5}, "spread_across_methods_in_powers_of_ten": 1.9, "in_ωB97M-V": {"set_by": "the saddle", "ΔH_kJ_per_mol": 261, "log10_of_the_prefactor_of_exp(−ΔH/RT)_per_s": 13.0}}, "300 °C": {"log10_of_the_rate_per_s": {"ωB97M-V": -10.6, "PBE0-D3(BJ)": -9.7, "r²SCAN-D4": -9.1, "ωB97M(2)": -10.7, "CCSD(T)": -10.5}, "spread_across_methods_in_powers_of_ten": 1.5, "in_ωB97M-V": {"set_by": "the saddle", "ΔH_kJ_per_mol": 261, "log10_of_the_prefactor_of_exp(−ΔH/RT)_per_s": 13.1}}, "400 °C": {"log10_of_the_rate_per_s": {"ωB97M-V": -7.0, "PBE0-D3(BJ)": -6.3, "r²SCAN-D4": -5.8, "ωB97M(2)": -7.1, "CCSD(T)": -6.9}, "spread_across_methods_in_powers_of_ten": 1.3, "in_ωB97M-V": {"set_by": "the saddle", "ΔH_kJ_per_mol": 261, "log10_of_the_prefactor_of_exp(−ΔH/RT)_per_s": 13.2}}}, "species": [{"species": "SnH3(NEt2)", "name": "(diethylamido)trihydridotin", "formula": "C4H13NSn", "spin": "singlet", "starts_relaxed": {"by the learned potential": 32, "by DFT, until clearly higher": 3}, "in_PBE0-D3(BJ)": {"bonds_to_the_centre": [{"ligand": "H", "count": 2, "distances_Å": {"Sn–H": 1.707}, "bond_order": 0.94, "relaxed_force_constant_N_per_m": 219, "ligand's_intrinsic_charge_e": -0.14}, {"ligand": "H", "count": 1, "distances_Å": {"Sn–H": 1.719}, "bond_order": 0.91, "relaxed_force_constant_N_per_m": 208, "ligand's_intrinsic_charge_e": -0.16}, {"ligand": "NEt2", "count": 1, "distances_Å": {"Sn–N": 2.038}, "bond_order": 0.82, "relaxed_force_constant_N_per_m": 257, "ligand's_intrinsic_charge_e": -0.35}], "angles_degrees": {"H–Sn–H": [109, 111], "H–Sn–N": [105, 109, 112]}, "centre's_charge_e": {"intrinsic": 0.79, "Bader": 1.59}, "dipole_moment_D": 0.52, "highest_filled_level_eV": -5.99, "orbital_gap_eV": 5.71, "zero_point_energy_kJ_per_mol": 416.1, "entropy_at_298_K_J_per_mol_K": 409, "strongest_harmonic_infrared_bands_[cm⁻¹,km/mol]": [[690, 210], [1892, 167], [1945, 278], [2997, 99], [3108, 80]], "atoms_Å": "Sn 0.000 0.000 0.000; H -1.240 0.345 -1.122; H 1.429 0.836 -0.462; H -0.469 0.422 1.587; C 1.997 -2.325 1.902; C 0.591 -2.576 1.370; N 0.291 -2.017 0.067; C 1.018 -2.644 -1.016; C 0.482 -2.252 -2.377; H 2.759 -2.732 1.235; H 2.188 -1.254 2.014; H 2.130 -2.790 2.881; H -0.136 -2.188 2.090; H 0.417 -3.660 1.319; H 0.918 -3.732 -0.895; H 2.101 -2.436 -0.990; H 0.636 -1.189 -2.585; H -0.588 -2.458 -2.446; H 0.996 -2.805 -3.165"}}, {"species": "SnH3(NHEt)", "name": "(ethylamido)trihydridotin", "formula": "C2H9NSn", "spin": "singlet", "starts_relaxed": {"by the learned potential": 24, "by DFT, until clearly higher": 3}, "in_PBE0-D3(BJ)": {"bonds_to_the_centre": [{"ligand": "H", "count": 2, "distances_Å": {"Sn–H": 1.706}, "bond_order": 0.95, "relaxed_force_constant_N_per_m": 222, "ligand's_intrinsic_charge_e": -0.14}, {"ligand": "H", "count": 1, "distances_Å": {"Sn–H": 1.72}, "bond_order": 0.9, "relaxed_force_constant_N_per_m": 208, "ligand's_intrinsic_charge_e": -0.17}, {"ligand": "NHEt", "count": 1, "distances_Å": {"Sn–N": 2.03}, "bond_order": 0.85, "relaxed_force_constant_N_per_m": 265, "ligand's_intrinsic_charge_e": -0.37}], "angles_degrees": {"H–Sn–H": [110, 111, 112], "H–Sn–N": [106, 112]}, "centre's_charge_e": {"intrinsic": 0.83, "Bader": 1.59}, "dipole_moment_D": 0.73, "highest_filled_level_eV": -6.53, "orbital_gap_eV": 6.18, "zero_point_energy_kJ_per_mol": 268.2, "entropy_at_298_K_J_per_mol_K": 357, "strongest_harmonic_infrared_bands_[cm⁻¹,km/mol]": [[547, 88], [668, 147], [706, 90], [1892, 189], [1951, 272]], "atoms_Å": "Sn 0.000 0.000 0.000; H -0.060 1.105 1.299; H -0.645 -1.525 0.414; H -0.832 0.623 -1.370; C 3.800 -1.490 -1.523; C 2.318 -1.169 -1.517; N 1.966 -0.323 -0.388; H 4.392 -0.576 -1.623; H 4.089 -1.977 -0.591; H 4.057 -2.145 -2.358; H 1.750 -2.102 -1.430; H 2.042 -0.734 -2.491; H 2.506 0.533 -0.401"}}, {"species": "C2H4", "name": "ethylene", "formula": "C2H4", "smiles": "C=C", "spin": "singlet"}], "run_times": ["search over shapes, conformers and spins, with the learned potential OrbMol-v2, 3 runs (6 to 19 atoms): 14 to 117 s each on 4 vCPUs (AMD EPYC).", "PBE0-D3(BJ) relaxations and vibrations, in the DFT code (19 atoms): 330 s on 8 vCPUs (AMD EPYC).", "single points in four functionals, with PBE0's charges and bond orders, in the DFT code, 2 runs (19 atoms): 118 to 119 s each on 8 vCPUs (AMD EPYC).", "PBE0-D3(BJ) relaxations and vibrations, in the DFT code, 2 runs (6 to 13 atoms): 10 to 239 s each on 4 vCPUs (AMD EPYC).", "single points in four functionals, with PBE0's charges and bond orders, in the DFT code, 2 runs (6 to 13 atoms): 17 to 121 s each on 4 vCPUs (AMD EPYC).", "PBE0 single points without and with spin–orbit coupling, in the DFT code, 2 runs (19 atoms): 15 to 17 s each on 8 vCPUs (AMD EPYC).", "CCSD(T) in a triple-zeta basis, and MP2 in a quadruple-zeta one, in the DFT code, 3 runs (13 to 19 atoms): 30 to 317 s each on 16 vCPUs (AMD EPYC).", "PBE0 single points without and with spin–orbit coupling, in the DFT code, 2 runs (6 to 13 atoms): 3 to 10 s each on 4 vCPUs (AMD EPYC).", "CCSD(T) in a triple-zeta basis, and MP2 in a quadruple-zeta one, in the DFT code (6 atoms): 5 s on 4 vCPUs (AMD EPYC).", "search for the saddle point, with the learned potential OrbMol-v2 (19 atoms): 668 s on 4 vCPUs (AMD EPYC).", "PBE0-D3(BJ) saddle search and vibrations, in the DFT code (19 atoms): 150 s on 8 vCPUs (AMD EPYC)."]}